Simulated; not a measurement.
{"formula": "UCuPN", "space_group": "P4/nmm", "property": "relaxed structure and formation energy", "method": {"name": "r²SCAN", "program": "dft", "known_error": "On compounds of Pa to Cm in our tests, with or without rVV10, it missed over 50 measured formation enthalpies by 0.07 to 0.08 eV per atom and 147 volumes by 2.2% on average. Its competing phases and elements may have used any of our builds. Put on one zero, their energies agreed within 0.13 meV per atom in nine of ten, but about one magnetic run in fifty ended in another state."}, "notes": ["A learned potential took the relaxation's first steps, and DFT finished it. No distortion of lower symmetry was looked for, except any that an order of spins or orbitals brings, so the crystal may be unstable against one.", "The values with spin–orbit coupling rest on a further run, with no atom moved and the spins started along c. All the others leave it out. With Pa to Cm we haven't tested the coupling's effect on the formation energy against measurement, and it can differ much between functionals and between programs.", "The hull is built from a list of measured and predicted phases of these elements, in the same method. Most of those were relaxed by a learned potential and then loosely by DFT, which in a few left the potential's cell as it was.", "In our tests the cohesive energies of 22 transition metals missed by 0.4 eV per atom on average, and a compound carries its elements' errors in proportion.", "In our tests the cohesive energies of Th to Cm missed by up to 1 eV per atom.", "The states at the Fermi level are averaged over about 0.1 eV.", "Our list of phases has no other structure of this formula, so none was compared.", "A partly filled 5f shell has several states in r²SCAN, and a calculation can end in one that is up to 0.1 eV per atom above the lowest, with another gap and another ranking of the magnetic orders. In our tests, r²SCAN's volumes for metals with moments on uranium ran from 4% too small to 7% too large. In our tests against measurement, r²SCAN bound U₂N₃ too strongly, by 0.12 to 0.15 eV per atom, though it had UN's formation energy right.", "The moments on uranium are the spins alone, without the orbital moment, which opposes the spin and is usually as large or larger. The real moments on uranium, and their order, may be quite different, and in many such metals they vanish.", "Uranium has no stable isotope, so this crystal is radioactive.", "DFT can miss strong correlation in the 5f bands of uranium, so the real states at the Fermi level may be quite different.", "r²SCAN can give a metal moments that are too large, or that the real one lacks, and can choose the wrong order."], "structure": {"origin_choice": 2, "cell": {"a": 3.767, "c": 8.123}, "sites": [["U", "2c", 0.25, 0.25, 0.35], ["Cu", "2a", 0.75, 0.25, 0], ["P", "2c", 0.25, 0.25, 0.8255], ["N", "2b", 0.75, 0.25, 0.5]], "relaxed_in": "r²SCAN", "before_relaxation": {"source": "a calculated one from the Alexandria database", "space_group": "P4/nmm", "origin_choice": 2, "cell": {"a": 3.759, "c": 8.094}, "sites": [["U", "2c", 0.25, 0.25, 0.3491], ["Cu", "2a", 0.75, 0.25, 0], ["P", "2c", 0.25, 0.25, 0.8204], ["N", "2b", 0.75, 0.25, 0.5]]}}, "values": {"formation_energy_eV_per_atom": -1.145, "energy_above_hull_meV_per_atom": 0, "cohesive_energy_eV_per_atom": 5.53, "band_gap_eV": 0.0, "states_at_fermi_level_per_eV_per_atom": 0.31, "unenhanced_sommerfeld_coefficient_mJ_per_K2_per_mol_of_atoms": 0.73, "density_g_per_cm3": 9.98, "volume_Å3_per_atom": 14.41, "magnetic_order": "ferromagnetic", "kind_of_order_is_decided_in_this_method": true, "net_moment_μB_per_formula_unit": 1.06, "formation_energy_with_spin_orbit_eV_per_atom": -1.18, "band_gap_with_spin_orbit_eV": 0.0, "states_at_fermi_level_with_spin_orbit_per_eV_per_atom": 0.37, "dimensions_of_bonding": 3, "is_polar": false, "nearest_neighbours_Å": {"U–N": 2.24, "Cu–P": 2.36}, "neighbours": {"U": "4 N at 2.24 Å, 4 P at 3.02 Å, 4 Cu at 3.41 Å and 8 U (4 at 3.61 and 4 at 3.77 Å) [1 more P at 3.86 Å]", "Cu": "4 P at 2.36 Å and 4 Cu at 2.66 Å [CuP₄ tetrahedron]", "P": "4 Cu at 2.36 Å and 4 U at 3.02 Å", "N": "4 U at 2.24 Å"}, "lowest_mixture_of_other_formulas": [{"formula": "UCu2P2", "space_group": "P-3m1", "share_of_atoms": 0.588, "formation_energy_eV_per_atom": -0.731, "structure_is_from": "the Materials Project"}, {"formula": "U4N7", "space_group": "I4cm", "share_of_atoms": 0.324, "formation_energy_eV_per_atom": -1.659, "structure_is_from": "the Materials Project"}, {"formula": "UPN3", "space_group": "Cmcm", "share_of_atoms": 0.073, "formation_energy_eV_per_atom": -1.26, "structure_is_by_analogy": true}, {"formula": "Cu", "share_of_atoms": 0.015}], "energy_above_that_mixture_meV_per_atom": -85}, "notes_on_the_results": {"notes": ["Through its 4 P and 4 N, U shares faces with 4 U, edges with 4 U and 4 Cu, and corners with 4 U and 8 Cu. Through its 4 P, Cu shares edges with 4 U and 4 Cu, and corners with 8 U and 4 Cu (Cu–P–Cu 106°).", "The formation energy is relative to α-U, fcc Cu, black P (measured enthalpies usually start from red P or else from white P, which lies higher) and N₂ molecules.", "The relaxed crystal is itself among the listed phases, one from Alexandria."]}, "run_times": {"relaxation_and_ground_state": ["The learned potential PET-OMat, first guess at the structure, which DFT may not use (8 atoms): 11 s on 4 vCPUs (Intel Xeon).", "r²SCAN single point, 7 runs (8 atoms): from 7 s (384 k-points, light settings) to 33 s (726 k-points, spin-polarised) on 4 vCPUs (Intel Xeon), summing to 2.1 min.", "r²SCAN single point, 4 runs (spin-polarised, light settings): from 13 s (16 atoms, 256 k-points) to 49 s (32 atoms, 108 k-points) on 16 vCPUs (Intel Xeon), summing to 97 s.", "r²SCAN relaxation, 3 runs (spin-polarised): from 70 s (8 atoms, 384 k-points, 7 steps) to 2.0 min (16 atoms, 150 k-points, 5 steps) on 16 vCPUs (Intel Xeon), summing to 5.0 min.", "r²SCAN single point, 2 runs (16 atoms, spin-polarised): 30 s (256 k-points, light settings) and 66 s (507 k-points) on 16 vCPUs (Intel Xeon).", "r²SCAN single point with band energies (8 atoms, 726 k-points, bands at 198 k-points, spin-polarised): 17 s on 16 vCPUs (Intel Xeon).", "r²SCAN single point with density of states (8 atoms, 216 k-points, 1,728-point k-mesh for the density of states, spin-polarised): 58 s on 16 vCPUs (Intel Xeon).", "r²SCAN+SOC single point with density of states (8 atoms, 216 k-points, 1,728-point k-mesh for the density of states): 28 s on 16 vCPUs (Intel Xeon).", "Together these used 2.8 vCPU-hours."]}}